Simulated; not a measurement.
{"reaction": "[MoOF₃(OH)₂]²⁻ + H⁺ + e⁻ ⇌ [MoF₃(OH)₃]²⁻", "what": "Reduction of Mo(V) with 3 × fluoride, at a net charge of −2, to Mo(IV), with a proton for each electron", "ligand": {"name": "fluoride", "as_a_neutral_molecule": "HF", "SMILES_without_its_movable_protons,_and_with_its_donors_numbered": "[F-:1]"}, "about": "An equilibrium in water at 25 °C and infinite dilution, of the sort that decides what wet etches, cleans and polishes dissolve and keep in solution. A complex here has one central atom, and is given in its lowest form found, with whatever number of bound waters that has. Ions and ligands are crossed to fill series, so many of these species would really precipitate, polymerise or react further, or form too slowly to be seen, and none of that is considered.", "series": ["Reduction of M(V) with 3 × fluoride, at a net charge of −2, to M(IV), with a proton for each electron", "Reduction of Mo(V) with 3 × L, at a net charge of −2, to Mo(IV), with a proton for each electron", "Reduction of Mo(V) with n × fluoride, at a net charge of −2, to Mo(IV), with a proton for each electron", "Reduction of Mo(V) with 3 × fluoride, at a net charge of q, to Mo(IV), with a proton for each electron"], "method": {"solvent": "There are two models of the water, both inside a continuum. The fuller one gives each solute 12 explicit outer waters, beyond any that are bound to its centre. The other has no outer waters. The continuum has no hydrogen bonds, and hydrates small or highly charged ions too weakly, so without outer waters a reaction that neutralises charge is often too favourable by many powers of ten.", "structures": "The learned potential OrbMol-v2, with a cheap continuum and corrections from DFT, searched the number of bound waters, the donors, the protons' places, the shape and the conformation. The lowest forms were then relaxed in B3LYP-D4 by PySCF, in C-PCM water with SMD's radii, with def2-SVP on H to F, def2-TZVP on heavier atoms (less the main groups' f functions), and diffuse functions on N, chalcogens and halogens. They were ranked by their free energy in ωB97M-V, the main method, less 8 kJ/mol for each bound water, which is our estimate of its gain from outer waters. The lowest was given outer waters, as were any close second and any likely form with one or two more bound waters, which may last only among outer ones. The lowest of those was then taken, by that method and the potential's vibrations, or by DFT's own where those were in doubt. It's used in every method. The model with no outer waters uses the form from which that cluster was begun, which needn't be its own lowest. Except under its clusters, a species is described below as it is with no outer waters.", "outer_waters": "The learned potential searched about 250 arrangements of the outer waters on that form, and B3LYP-D4 relaxed the whole of the likeliest cluster in which the solute keeps its protons and ligands. Its vibrations are from one-sided differences of DFT's forces, less the potential's estimate of their anharmonic error. A solute X has the chemical potential of X(H₂O)₁₂, less that of (H₂O)₁₂ at a twelfth of the liquid's concentration. One minimum so stands for the liquid's many arrangements. Bound waters may come off as it relaxes, which leaves more than 12 outer ones, and those further ones are subtracted at water's own chemical potential. The solute's conformation isn't searched again among the waters, so it may keep an inner hydrogen bond that they would really open. A free ligand, or an ion with only water's ligands, usually has the mean of two or three independent searches. Any CCSD(T) value with outer waters is ωB97M-V's, plus what CCSD(T) changes in the reaction without them, in which each proton is for this counted as H₃O⁺ less H₂O. There is none if a species has another form among the waters.", "free_energies": "All methods share the terms for nuclear motion: a rigid rotor with B3LYP-D4's unscaled harmonic vibrations, from differences of its forces, with Grimme's free-rotor entropy for modes under about 100 cm⁻¹. Small imaginary wavenumbers, which waters' nearly free turns often give, count as real. The terms include the spin's multiplicity and the symmetry number, which for a complex and its clusters is that of its donors on the nearest ideal polyhedron, halved if it's chiral and its ligand isn't. A linear complex has the whole molecule's, if that is larger. Other forms, conformers and orbital degeneracy aren't counted. Solutes are at 1 mol/L, and water is the pure liquid.", "stand_ins": "So it searched again, with a closed-shell element standing in for the centre, for the forms and outer waters of [MoOF₃(OH)₂]²⁻, and for the forms and outer waters of [MoF₃(OH)₃]²⁻. DFT relaxed both results with the real element, and the second was taken if it was clearly lower or a new form.", "energies": "Final energies are single points by PySCF, in the def2-TZVPD basis with density fitting, in SMD's continuum of water at 25 °C, with SMD18's radii for Br and I and at least 2 Å for each metal. Elements past Kr have def2's scalar-relativistic core potentials, and there is no other relativity, no spin–orbit coupling and no counterpoise correction. The second continuum is C-PCM, with 1.2 times the van der Waals radii (1.32 Å for H, and at least 2.4 Å for metals) and no surface tensions. The values in a vacuum are on the same structures. There most ions with two or more negative charges don't bind their last electrons, which only the basis holds in. Open shells are unrestricted. Several fillings of the centre's open shell were tried where its levels lie close.", "water": "With outer waters, a water molecule's chemical potential is the step from (H₂O)₁₂ to (H₂O)₁₃, by the means of about 16 searches of each. Without them, it's that of one molecule in the continuum, at 55.34 mol/L.", "electrons": "The electron is at the standard hydrogen electrode, with H₂ gas at 1 bar calculated in the same method.", "properties": "Charges, spins and Wiberg's bond orders are of ωB97M-V's orbitals in SMD, in intrinsic atomic orbitals that are built on the free atoms' Hartree–Fock orbitals. The frontier levels are that calculation's too, where the lowest empty one is often a diffuse state, and the dipole is about the centre of mass.", "tests": "Of 464 species that were searched again with twice the starts, 13 came out over 14 kJ/mol lower with outer waters, which is 2.5 powers of ten in a constant, and 13 as much higher. The largest fall was 25 kJ/mol. Of 925 searches of outer waters on ions that had several, 1 ended over 25 kJ/mol above their middle one, or the lower of two. Such a stray is left out, but wouldn't be noticed in a complex with a ligand, which nearly always has only one. In 189 reactions with no outer waters, ωB97M-V/def2-QZVPPD was 2.9 kJ/mol from the main method on average (4.2% of their free energies' mean size). In 189 reactions with no outer waters, ωB97M-V by Psi4 was 0.9 kJ/mol from the main method on average (1.3% of their free energies' mean size).", "runs": "The runs below include those on rival forms, whose warnings needn't apply to the forms that are used."}, "results": [{"model": "with 12 outer waters", "equation": "[MoOF₃(OH)₂]²⁻ + H⁺ + e⁻ ⇌ [MoF₃(OH)₃]²⁻", "known_error": "Against 76 potentials that were measured, or follow from measured constants, ωB97M-V's values with 12 outer waters were 0.20 V off on average (34% of their mean size), with a mean error of +0.12. The other methods' average misses were: PBE0-D3(BJ) 0.19, r²SCAN-D4 0.31, CCSD(T) 0.08 (on 12). Between like-charged cases that differ only in the ion or the ligand, the 104 changes were off by 35% of their measured mean size, and 96% of the 83 of 0.2 V or more had the right sign. Within one oxidation state, the 46 changes were off by 14% of their measured mean size, and 100% of the 35 of 0.2 V or more had the right sign. The check of ωB97M-V, whose marks were 0.3 V, 50% and 85%, was passed. For the 2 with this case's charges, the mean error was −0.12. Too few have this ion or this ligand to give an error for those.", "scatter": "Independent searches of one solute's outer waters scatter by about 6 kJ/mol, which here is a standard deviation of about 0.08 in the value.", "standard potential against the hydrogen electrode, in V": {"ωB97M-V": -0.16, "PBE0-D3(BJ)": -0.21, "r²SCAN-D4": -0.53}, "agreement": "The 3 methods agree in sign, and span 0.37, or 231% of ωB97M-V's value. They share the structures and the model of the water, whose errors aren't in that spread."}, {"model": "with no outer waters", "equation": "[MoOF₃(OH)₂]²⁻ + H⁺ + e⁻ ⇌ [MoF₃(OH)₃]²⁻", "known_error": "Against 76 potentials that were measured, or follow from measured constants, ωB97M-V's values with no outer waters were 0.47 V off on average (83% of their mean size), with a mean error of +0.43. The other methods' average misses were: PBE0-D3(BJ) 0.36, r²SCAN-D4 0.27, LC-ωPBE-D3(BJ) 0.44, CCSD(T) 0.29 (on 12). Between like-charged cases that differ only in the ion or the ligand, the 104 changes were off by 29% of their measured mean size, and 99% of the 83 of 0.2 V or more had the right sign. Within one oxidation state, the 46 changes were off by 18% of their measured mean size, and 100% of the 35 of 0.2 V or more had the right sign. The check of ωB97M-V, whose marks were 0.3 V, 50% and 85%, was missed. For the 2 with this case's charges, the mean error was −0.19. Too few have this ion or this ligand to give an error for those.", "standard potential against the hydrogen electrode, in V": {"ωB97M-V": -0.29, "PBE0-D3(BJ)": -0.4, "r²SCAN-D4": -0.69, "LC-ωPBE-D3(BJ)": -0.23}, "agreement": "The 4 methods agree in sign, and span 0.46, or 159% of ωB97M-V's value. They share the structures and the model of the water, whose errors aren't in that spread.", "in_another_continuum": {"ωB97M-V in C-PCM": -0.33}}], "change_per_unit_of_pH_V": -0.059, "free_energy's_parts_kJ_per_mol, with H₂ as the reductant": {"ωB97M-V energy in a vacuum": 23.6, "ωB97M-V SMD solvation": -22.8, "B3LYP-D4 nuclear motion, with spin and symmetry": 27.0, "total with no outer waters": 27.8, "ωB97M-V change to the model with outer waters": -12.0, "total with 12 outer waters": 15.8}, "species": [{"species": "[MoOF₃(OH)₂]²⁻", "spin": "doublet", "spins_tried": ["doublet"], "ωB97M-V_⟨S²⟩": 0.756, "coordination_number": 6, "shape": "octahedral", "opposite_each_other": ["F and O", "F and OH", "F and OH"], "bonds_to_the_centre": [{"donor": "F", "B3LYP-D4_lengths_Å": [2.021, 2.023, 2.071], "ωB97M-V_bond_orders": [0.45, 0.44, 0.37]}, {"donor": "O", "B3LYP-D4_lengths_Å": [1.714], "ωB97M-V_bond_orders": [1.75]}, {"donor": "OH", "B3LYP-D4_lengths_Å": [1.982, 1.984], "ωB97M-V_bond_orders": [0.65, 0.64]}], "ωB97M-V_charges_e": {"Mo": 1.88, "F, on average": -0.7, "O": -0.69, "OH, on average": -0.54}, "ωB97M-V_spin_on_the_centre": 0.96, "most_positive_proton": {"on": "O", "ωB97M-V_charge_e": 0.382, "B3LYP-D4_bond_length_Å": 0.97}, "ωB97M-V_levels_eV": {"highest filled": -8.168, "lowest empty": 0.928}, "ωB97M-V_dipole_D": 4.42, "ωB97M-V_SMD_solvation_energy_kJ_per_mol": -890.2, "B3LYP-D4_zero_point_energy_kJ_per_mol": 89.2, "symmetry_number": 1, "searched": {"relaxations by the learned potential": 352, "constitutions ranked by DFT": 10, "forms that DFT began to relax": 18}, "other_forms": [{"form": "[MoO₂F₃]²⁻", "spin": "doublet", "shape": "trigonal bipyramidal", "donors": {"F": 3, "O": 2}, "free_energy_above_it_with_no_outer_waters_kJ_per_mol": {"ωB97M-V": 17.4, "PBE0-D3(BJ)": 9.5, "r²SCAN-D4": 16.7, "LC-ωPBE-D3(BJ)": 16.7}}], "B3LYP-D4_harmonic_wavenumbers_cm⁻¹": "137 143 175 201 227 247 255 275 283 320 340 364 434 457 516 561 750 767 914 3770 3772", "B3LYP-D4_atoms_Å": "Mo 0.000 0.000 0.000; F -0.413 0.095 2.028; F 1.675 -0.858 0.741; F 0.695 1.856 0.395; O 0.629 0.013 -1.594; O -1.782 0.812 -0.302; O -0.892 -1.772 0.022; H -2.488 0.162 -0.448; H -0.309 -2.483 0.333", "its_clusters_with_outer_waters": [{"hydrogen_bonds_given_to_the_outer_waters": 2, "hydrogen_bonds_taken_from_them": 8, "ωB97M-V_charge_on_them_e": -0.41, "B3LYP-D4_bonds_to_the_centre_Å": {"F": [2.023, 2.025, 2.129], "O": [1.709], "OH": [1.961, 1.967]}, "ωB97M-V_chemical_potential_less_that_with_no_outer_waters_kJ_per_mol": -24.8}], "the_first_cluster's_B3LYP-D4_atoms_Å": "Mo 0.000 0.000 0.000; F -0.342 0.427 2.058; F 1.479 -1.065 0.880; F 1.140 1.660 0.193; O 0.513 -0.336 -1.595; O -1.515 1.220 -0.293; O -1.248 -1.493 0.238; H -2.403 0.882 -0.050; H -1.196 -2.072 1.030; O -1.837 -0.282 -3.447; H -1.887 0.688 -3.312; H -1.003 -0.514 -3.000; O -1.575 2.458 -2.620; H -2.362 3.017 -2.698; H -1.620 2.032 -1.713; O -3.330 -1.625 -1.442; H -2.559 -1.691 -0.817; H -2.947 -1.140 -2.206; O -3.046 2.176 4.235; H -2.214 2.542 3.854; H -3.083 1.279 3.837; O -4.070 0.199 0.434; H -4.874 0.713 0.271; H -4.002 -0.459 -0.304; O 0.372 3.933 -1.016; H -0.224 3.592 -1.711; H 0.712 3.115 -0.584; O -0.647 2.939 3.008; H -0.490 2.056 2.604; H -0.903 3.528 2.260; O -2.770 -0.304 2.888; H -1.870 -0.014 2.602; H -3.312 -0.194 2.077; O 0.993 1.643 -3.623; H 0.129 2.063 -3.450; H 1.000 0.908 -2.981; O -1.509 -2.871 2.696; H -2.031 -2.067 2.902; H -0.594 -2.670 3.003; O -1.389 4.663 0.952; H -2.266 4.394 0.640; H -0.775 4.434 0.207; O 1.164 -2.301 3.227; H 1.291 -1.651 3.934; H 1.312 -1.799 2.390"}, {"species": "[MoF₃(OH)₃]²⁻", "spin": "triplet", "spins_tried": ["triplet", "singlet"], "ωB97M-V_⟨S²⟩": 2.008, "coordination_number": 6, "shape": "octahedral", "opposite_each_other": ["F and OH", "F and OH", "F and OH"], "bonds_to_the_centre": [{"donor": "F", "B3LYP-D4_lengths_Å": [2.013, 2.021, 2.06], "ωB97M-V_bond_orders": [0.47, 0.46, 0.41]}, {"donor": "OH", "B3LYP-D4_lengths_Å": [1.965, 1.966, 2.059], "ωB97M-V_bond_orders": [0.73, 0.73, 0.54]}], "ωB97M-V_charges_e": {"Mo": 1.78, "F, on average": -0.7, "OH, on average": -0.56}, "ωB97M-V_spin_on_the_centre": 1.82, "most_positive_proton": {"on": "O", "ωB97M-V_charge_e": 0.382, "B3LYP-D4_bond_length_Å": 0.971}, "ωB97M-V_levels_eV": {"highest filled": -7.433, "lowest empty": 0.682}, "ωB97M-V_dipole_D": 7.11, "ωB97M-V_SMD_solvation_energy_kJ_per_mol": -913.0, "B3LYP-D4_zero_point_energy_kJ_per_mol": 115.0, "symmetry_number": 3, "searched": {"relaxations by the learned potential": 704, "constitutions ranked by DFT": 19, "forms that DFT began to relax": 37}, "other_forms": [{"form": "[MoOF₃(OH)]²⁻", "spin": "singlet", "shape": "trigonal bipyramidal", "donors": {"F": 3, "O": 1, "OH": 1}, "free_energy_above_it_with_no_outer_waters_kJ_per_mol": {"ωB97M-V": 41.1, "PBE0-D3(BJ)": 53.8, "r²SCAN-D4": 72.2, "LC-ωPBE-D3(BJ)": 60.2}}], "B3LYP-D4_harmonic_wavenumbers_cm⁻¹": "119 150 158 166 192 194 220 234 263 267 330 384 413 421 450 484 523 595 715 742 897 3754 3758 3792", "B3LYP-D4_atoms_Å": "Mo 0.000 0.000 0.000; F 0.310 1.351 1.524; F -0.740 -1.319 1.340; F 1.739 -0.916 0.435; O 0.949 1.235 -1.200; O -0.266 -1.355 -1.527; O -1.799 0.753 -0.237; H 1.039 0.903 -2.107; H -0.996 -1.134 -2.124; H -2.338 0.344 -0.934", "its_clusters_with_outer_waters": [{"hydrogen_bonds_given_to_the_outer_waters": 3, "hydrogen_bonds_taken_from_them": 9, "ωB97M-V_charge_on_them_e": -0.51, "B3LYP-D4_bonds_to_the_centre_Å": {"F": [2.016, 2.037, 2.084], "OH": [1.935, 1.968, 2.055]}, "ωB97M-V_chemical_potential_less_that_with_no_outer_waters_kJ_per_mol": -36.8}], "the_first_cluster's_B3LYP-D4_atoms_Å": "Mo 0.000 0.000 0.000; F 0.902 1.326 1.331; F -0.779 -1.012 1.586; F 1.531 -1.284 0.270; O 0.959 0.903 -1.417; O -0.879 -1.355 -1.271; O -1.613 1.128 -0.010; H 0.784 0.664 -2.360; H -1.774 -1.083 -1.548; H -2.350 0.771 -0.553; O -0.678 -3.961 -0.497; H -0.851 -3.013 -0.734; H 0.267 -4.055 -0.717; O 0.781 1.152 4.037; H -0.151 0.850 4.102; H 0.911 1.217 3.066; O -2.454 2.527 2.134; H -2.174 2.048 1.309; H -3.388 2.743 1.995; O 2.085 -3.326 -1.424; H 1.598 -3.023 -2.220; H 1.946 -2.594 -0.784; O -1.461 3.358 -1.679; H -0.499 3.574 -1.714; H -1.505 2.638 -1.007; O -1.886 0.268 3.678; H -1.527 -0.272 2.937; H -2.182 1.093 3.230; O 0.424 0.468 -4.119; H -0.488 0.832 -4.074; H 0.334 -0.508 -4.044; O -3.302 0.010 -1.954; H -3.003 0.602 -2.687; H -4.267 -0.037 -2.014; O -2.062 1.692 -3.721; H -2.513 2.154 -4.443; H -1.839 2.391 -3.045; O 0.373 -2.208 -3.405; H -0.191 -2.863 -3.842; H -0.147 -1.900 -2.595; O 1.310 3.604 -1.544; H 1.288 2.615 -1.503; H 1.337 3.867 -0.596; O 1.115 3.966 1.218; H 1.036 2.985 1.307; H 1.917 4.197 1.709"}], "run_times": ["a search by a learned potential (OrbMol-v2, with a cheap continuum), with single points and forces by B3LYP-D4 in C-PCM water in PySCF, 3 runs (10 to 13 atoms): 121 to 181 s each on 8 vCPUs (AMD EPYC, Intel Xeon).", "relaxation of the likeliest forms by B3LYP-D4 in C-PCM water, in PySCF, 5 runs (9 to 10 atoms): 128 to 552 s each on 8 vCPUs (AMD EPYC, Intel Xeon).", "a search by a learned potential (OrbMol-v2, with a cheap continuum and a closed-shell stand-in for the centre), with single points and forces by B3LYP-D4 in C-PCM water in PySCF, 3 runs (10 to 12 atoms): 151 to 200 s each on 8 vCPUs (AMD EPYC).", "a search by a learned potential (OrbMol-v2, with a cheap continuum), with single points by B3LYP-D4 in C-PCM water in PySCF (3 atoms): 18 s on 8 vCPUs (AMD EPYC).", "relaxation of the likeliest forms by B3LYP-D4 in C-PCM water, in PySCF, 3 runs (3 to 10 atoms): 17 to 317 s each on 4 vCPUs (AMD EPYC).", "vibrations by B3LYP-D4 in C-PCM water, in PySCF, 5 runs (2 to 9 atoms): 5 to 292 s each on 4 vCPUs (AMD EPYC).", "def2-TZVPD single points in PySCF, in four functionals in SMD water, and in ωB97M-V also in C-PCM and a vacuum, 12 runs (2 to 10 atoms): 5 to 441 s each on 4 vCPUs (AMD EPYC, Intel Xeon).", "a search of outer waters by a learned potential (OrbMol-v2, with a cheap continuum), 2 runs (45 to 46 atoms): 596 to 664 s each on 32 vCPUs (AMD EPYC).", "relaxation with outer waters by B3LYP-D4 in C-PCM water, in PySCF, 4 runs (45 to 46 atoms): 1,353 to 1,835 s each on 16 vCPUs (AMD EPYC, Intel Xeon).", "a search of outer waters by a learned potential (OrbMol-v2, with a cheap continuum), with a closed-shell stand-in for the centre, 2 runs (45 to 46 atoms): 1,000 to 1,149 s each on 32 vCPUs (AMD EPYC).", "vibrations with outer waters by B3LYP-D4 in C-PCM water, in PySCF, 4 runs (45 to 46 atoms): 1,409 to 1,893 s each on 32 vCPUs (AMD EPYC, Intel Xeon).", "def2-TZVPD single points in PySCF, in three functionals in SMD water, 2 runs (45 to 46 atoms): 1,213 to 1,372 s each on 16 vCPUs (AMD EPYC, Intel Xeon).", "vibrations by B3LYP-D4 in C-PCM water, in PySCF, 2 runs (10 atoms): 92 to 125 s each on 16 vCPUs (AMD EPYC, Intel Xeon).", "relaxation by B3LYP-D4 in C-PCM water, in PySCF (2 atoms): 17 s on 4 vCPUs (AMD EPYC)."]}